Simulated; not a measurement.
{"formula": "C12H13NO3", "space_group": "P2_1", "property": "band gap", "method": {"name": "HSE06, without phonons or spin–orbit coupling, but for the values that name the coupling", "program": "dft", "known_error": "In our tests on crystals of molecules or rare-gas atoms, HSE06's gap was 2 to 4.6 eV narrower than our G₀W₀'s and 3.8 narrower than one measured band gap, though 0.3 above one edge of absorption."}, "notes": ["Coordinates of k are in the reciprocal axes of the conventional cell."], "values": {"band_gap_eV": 4.27, "gap_type": "indirect, but nearly direct", "valence_top_at": "zone-boundary point k = (0, 0, 0.5)", "conduction_bottom_at": "zone-boundary point k = (0.5, 0, 0)", "least_direct_gap_eV": 4.29, "least_direct_gap_at": "zone-boundary point k = (0, 0, 0.5)", "band_gap_with_spin_orbit_eV": 4.27}, "structure": {"cell": {"a": 7.295, "b": 6.388, "c": 11.036, "beta": 93.79}, "sites": [["C", "2a", 0.0613, 0, 0.4741], ["C", "2a", 0.0836, 0.5179, 0.6332], ["C", "2a", 0.1145, 0.0362, 0.0303], ["C", "2a", 0.1588, 0.1446, 0.2511], ["C", "2a", 0.1624, 0.0543, 0.9108], ["C", "2a", 0.1976, 0.1651, 0.1199], ["C", "2a", 0.2718, 0.7671, 0.2658], ["C", "2a", 0.2838, 0.9869, 0.319], ["C", "2a", 0.2906, 0.2029, 0.88], ["C", "2a", 0.3283, 0.3115, 0.0888], ["C", "2a", 0.3781, 0.9622, 0.544], ["C", "2a", 0.3738, 0.3318, 0.9691], ["H", "2a", 0.0122, 0.923, 0.0538], ["H", "2a", 0.0994, 0.9529, 0.8412], ["H", "2a", 0.1304, 0.7108, 0.259], ["H", "2a", 0.173, 0.2962, 0.2971], ["H", "2a", 0.3251, 0.7639, 0.176], ["H", "2a", 0.3228, 0.2215, 0.7862], ["H", "2a", 0.3747, 0.0974, 0.6042], ["H", "2a", 0.3512, 0.6598, 0.3252], ["H", "2a", 0.3526, 0.8216, 0.5965], ["H", "2a", 0.3945, 0.411, 0.1583], ["H", "2a", 0.4245, 0.0456, 0.3176], ["H", "2a", 0.4725, 0.4498, 0.9461], ["H", "2a", 0.5113, 0.952, 0.5054], ["O", "2a", -0.0112, 0.4929, 0.4218], ["O", "2a", 0.0318, 0.5798, 0.7411], ["O", "2a", 0.2423, 0.475, 0.62], ["N", "2a", 0.2365, 0.9886, 0.446]], "relaxed_in": "r²SCAN+rVV10", "starting_structure": "a measured one from the Crystallography Open Database"}, "ground_state": {"method": "r²SCAN+rVV10", "program": "dft", "energy_above_hull_meV_per_atom": 186, "band_gap_eV": 3.41, "magnetic_order": "none"}, "notes_on_the_results": {"notes": ["Spin–orbit coupling doesn't change the gap in r²SCAN on this structure, and so is taken not to change HSE06's.", "The remaining notes are on the crystal's structure and ground state.", "Its volume ends 7% smaller than in the measured structure from which it began. The calculation leaves out thermal and zero-point expansion."]}, "run_times": {"this_property": ["HSE06 single point with band energies (58 atoms, 12 k-points, bands at 6 k-points): 23 s on 16 vCPUs (AMD EPYC).", "r²SCAN single point, 2 runs (58 atoms): 9 s (18 k-points) and 18 s (80 k-points) on 16 vCPUs (AMD EPYC).", "r²SCAN single point with band energies, 3 runs (58 atoms, 18 k-points): from 12 s (bands at 10 k-points) to 34 s (bands at 73 k-points) on 16 vCPUs (AMD EPYC), summing to 63 s.", "r²SCAN+SOC single point with band energies (58 atoms, 18 k-points, with a search for the band edges over many further k-points): 2.0 min on 16 vCPUs (AMD EPYC).", "Together these used 62 vCPU-minutes.", "Of these, the runs added for a study of the band edges with spin–orbit coupling (methods run: r²SCAN, r²SCAN+SOC) used 56 vCPU-minutes.", "A calculation may also rest on runs that weren't added for it."]}}